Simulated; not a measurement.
{"formula": "MnAgAuGa", "space_group": "P-4m2", "property": "orbital make-up of the electronic states", "method": {"name": "r²SCAN, with Löwdin's projections of the states", "program": "our DFT code", "known_error": "In our tests on 61 crystals, our DFT code and VASP agreed within 0.05 eV on a centre and 1 point on a share nine times in ten, but another choice of orbitals often changes a share by 10 to 60% of itself, and typically moves a centre by 0.1 eV, or by 0.3 for an early metal's d and 0.7 for a metal's p."}, "notes": ["Our DFT code projects the states on free atoms' orbitals, made orthogonal by Löwdin's method, and our own script averages over energy, so counts and shares are approximate.", "A shell's centre is the mean energy of the middle 80% of its filled states, over all its element's atoms, and its marks are the means around their 10% and 90% points. Its count includes its share of the bonds, so a formally empty shell has one too.", "Energies are from the Fermi level, and states are counted down to −12 eV, or −17 for Ga 4s and Ga 4p. A shell may have gaps between its marks, so its centre is a mean and needn't be a level. Weight in a distant band can pull a mark far out, and the centre too.", "Densities of states are of both spins, and are converged to about 5%, except beside narrow peaks and in dips. Those at the Fermi level are averaged over about 0.1 eV, so beside a steep edge they take in its tail.", "The rest of the states lies in shells that aren't named, such as most elements' outer s, or in no orbital, as between the atoms. Most metals' empty p shells aren't projected on, so their neighbours' counts and shares take in part of that weight.", "These states are calculated without spin–orbit coupling, which would split Au 5d.", "The remaining notes are on the crystal's structure and ground state.", "r²SCAN can give a metal moments that are too large, or that the real one lacks, and can choose the wrong order."], "caution": "The crystal's structure or ground state is in some doubt; see the notes after the results.", "values": {"filled_shells": {"Mn 3d": {"electrons_per_atom": 5.5, "centre_eV": -3.56, "lower_mark_eV": -5.7, "upper_mark_eV": -1.8}, "Ag 4d": {"electrons_per_atom": 9.8, "centre_eV": -5.6, "lower_mark_eV": -6.7, "upper_mark_eV": -4.1}, "Au 5d": {"electrons_per_atom": 9.6, "centre_eV": -5.41, "lower_mark_eV": -6.6, "upper_mark_eV": -3.7}, "Ga 4s": {"electrons_per_atom": 1.4, "centre_eV": -7.0, "lower_mark_eV": -9.5, "upper_mark_eV": -1.6}, "Ga 4p": {"electrons_per_atom": 2.9, "centre_eV": -3.72, "lower_mark_eV": -7.2, "upper_mark_eV": -0.7}}, "states_at_the_fermi_level_per_eV_per_atom": 0.25, "mean_states_per_eV_per_atom_in_ranges_from_the_fermi_level": {"−1.5 to 0 eV": 0.33, "−0.3 to 0 eV": 0.28, "0 to 0.3 eV": 0.25, "0 to 1.5 eV": 0.44}, "shares_at_the_fermi_level_percent": {"Ga 4p": 34, "Mn 3d": 29, "Au 5d": 6, "Ga 4s": 6, "Ag 4d": 4, "the rest": 22}, "states_at_the_fermi_level_per_eV_per_atom_of_its_element": {"Mn 3d": 0.28, "Ag 4d": 0.036, "Au 5d": 0.061, "Ga 4s": 0.055, "Ga 4p": 0.34}}, "structure": {"cell": {"a": 4.677, "c": 5.977}, "sites": [["Mn", "2g", 0, 0.5, 0.2465], ["Ag", "1a", 0, 0, 0], ["Ag", "1c", 0.5, 0.5, 0.5], ["Au", "1b", 0.5, 0.5, 0], ["Au", "1d", 0, 0, 0.5], ["Ga", "2g", 0, 0.5, 0.748]], "relaxed_in": "r²SCAN", "starting_structure": "a calculated one from the Alexandria database"}, "ground_state": {"method": "r²SCAN", "program": "our DFT code", "energy_above_hull_meV_per_atom": 81, "magnetic_order": "antiferromagnetic", "kind_of_order_is_decided_in_this_method": false}, "notes_on_the_results": {"notes": ["Within 1.5 eV of the Fermi level the density of states, per eV and atom and averaged over about 0.1 eV, is highest (1.23) at the upper end of that range. Within 1.5 eV of the Fermi level it is lowest (0.24) at +0.10 eV.", "The remaining notes are on the crystal's structure and ground state.", "The crystal's structure is within 0.1 Å of space group I-4m2.", "The crystal's relaxation began in space group F-43m with 4 atoms in the primitive cell, and didn't keep that symmetry.", "The magnetic order is undecided, since the lowest states are too close to rank with confidence.", "Against the structure on which the magnetic orders were first compared, the lowest one's relaxation strains the crystal by up to 6.7%."]}, "run_times": {"this_property": ["Our DFT code, r²SCAN single point with density of states (16 atoms, 192 k-points, 1,176-point k-mesh for the density of states, spin-polarised): 5.2 min on 16 vCPUs (Intel Xeon)."]}}